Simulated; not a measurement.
{"formula": "Ba9Nb10O30", "space_group": "P-1", "property": "surface energy and work function", "of": {"face": "(0 1 0)", "terminations": ["O (out of NbO2), with Ba (out of BaO) at 0.45 Å, 2 O (out of NbO2) at 0.89 Å, BaO at 1.31 Å, NbO2 at 1.78 Å, BaO at 2.22 Å, NbO2 at 2.67 Å, BaO at 3.14 Å, NbO2 at 3.57 Å and BaO at 3.98 Å beneath it as cut", "Nb (out of NbO2), with O (out of BaO) at 0.37 Å, NbO (out of NbO2) at 0.85 Å and BaO at 1.31 Å beneath it as cut"]}, "method": {"name": "r²SCAN on a slab", "program": "dft", "known_error": "In our r²SCAN tests, work functions were 0.2 eV too low on average and up to 0.7 (37 faces of 16 crystals), and five elements' mean surface energies within 21% of measurement; compounds' are untested."}, "notes": ["Those differ slightly, which adds to the error of any difference between the runs, and can by itself fail a check.", "The surface stress is rough: in our test on one face of a metal, it went from 0.8 to 1.9 N/m with the mesh and the thickness.", "The cut isn't flat, but goes round some atoms.", "The cut breaks 26.2 Ba–O (2.84 to 2.92 Å) and 9.2 Nb–O (2.06 to 2.07 Å) bonds per nm², for the two new faces together.", "The slab's two sides differ, so its energy and stress are their means, and any pair of numbers is in the order of the terminations.", "The slab is bare and stoichiometric. A learned potential (PET-OMat) chose its cut and starting positions, from which r²SCAN relaxed it, with its middle held. A reconstruction may have been missed, and no other thickness was tried."], "values": {"mean_surface_energy_J_per_m2": 1.44, "work_function_eV": [2.24, 3.11], "mean_tensile_surface_stress_averaged_over_directions_N_per_m": 0.3, "outer_atoms_move_out_from_slab_middle_A": [{"O": -0.16}, {"Nb": -0.58}]}, "structure": {"cell": {"a": 9.123, "b": 9.121, "c": 9.128, "alpha": 101.53, "beta": 113.55, "gamma": 90.03}, "sites": [["Ba", "1a", 0, 0, 0], ["Ba", "2i", 0.1978, 0.1052, 0.5001], ["Ba", "2i", 0.1984, 0.5984, 0.9946], ["Ba", "2i", 0.395, 0.6976, 0.4994], ["Ba", "2i", 0.3989, 0.1999, 0.0001], ["Nb", "2i", 0.0003, 0.2527, 0.7474], ["Nb", "2i", 0.1968, 0.8457, 0.746], ["Nb", "2i", 0.1979, 0.3526, 0.2529], ["Nb", "2i", 0.396, 0.4511, 0.7472], ["Nb", "2i", 0.4, 0.9497, 0.2499], ["O", "1e", 0.5, 0.5, 0], ["O", "1f", 0.5, 0, 0.5], ["O", "2i", 0.0005, 0.2466, 0.247], ["O", "2i", 0.0999, 0.0498, 0.7498], ["O", "2i", 0.1, 0.3003, 0.0001], ["O", "2i", 0.1011, 0.8047, 0.4997], ["O", "2i", 0.1016, 0.5511, 0.2462], ["O", "2i", 0.2, 0.8503, 0.25], ["O", "2i", 0.2033, 0.3477, 0.7536], ["O", "2i", 0.3004, 0.15, 0.2502], ["O", "2i", 0.2997, 0.8996, 0.9998], ["O", "2i", 0.3052, 0.3991, 0.5], ["O", "2i", 0.3045, 0.6526, 0.7532], ["O", "2i", 0.3999, 0.45, 0.2498], ["O", "2i", 0.3998, 0.9503, 0.7496], ["O", "2i", 0.4998, 0.7501, 0.2501]], "relaxed_in": "r²SCAN", "starting_structure": "a calculated one from the Materials Project", "slab": {"atoms": 98, "thickness_A": 17.8, "surface_cell": {"a": 9.13, "b": 9.12, "gamma": 113.6}}}, "ground_state": {"method": "r²SCAN", "program": "dft", "energy_above_hull_meV_per_atom": 0, "magnetic_order": "none"}, "notes_on_the_results": {"notes": ["Another cut of this face gives 1.35 J/m², as the mean of its two sides."]}, "run_times": {"this_property": ["The learned potential PET-OMat, first guess at the structure, which DFT may not use (49 atoms): 7 s on 4 vCPUs (Intel Xeon).", "The learned potential PET-OMat, screening and relaxations of candidate slabs, 4 runs: from 81 s (at most 112 atoms, 1 face) to 7.5 min (at most 112 atoms, 10 faces) on 16 vCPUs, summing to 16 min.", "r²SCAN relaxation in a fixed cell (98 atoms, 16 k-points, cell with vacuum, 5 steps): 22 min on 16 vCPUs (AMD EPYC).", "r²SCAN single point (98 atoms, 36 k-points, cell with vacuum): 30 s on one H100 GPU.", "r²SCAN single point (49 atoms, 288 k-points): 6 s on one H100 GPU.", "r²SCAN single point, 2 runs: 1.9 min (49 atoms, 288 k-points) and 4.7 min (98 atoms, 36 k-points, cell with vacuum) on 16 vCPUs (AMD EPYC).", "r²SCAN relaxation in a fixed cell, 3 runs (98 atoms, 16 k-points, cell with vacuum): from 3.9 min (7 steps) to 5.3 min (10 steps) on 16 vCPUs (AMD EPYC), summing to 14 min.", "r²SCAN single point, 4 runs: from 2.0 min (49 atoms, 288 k-points) to 5.3 min (98 atoms, 36 k-points, cell with vacuum) on 16 vCPUs, summing to 16 min.", "r²SCAN relaxation in a fixed cell (98 atoms, 16 k-points, cell with vacuum, 6 steps): 3.5 min on 16 vCPUs (AMD EPYC).", "Together these used 21 vCPU-hours and 37 s of an H100.", "These runs were for 5 cuts of its faces together."]}}